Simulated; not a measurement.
{"formula": "Al2SbTe4", "space_group": "P4/nnc", "property": "spin–orbit splittings at the band edges", "method": {"name": "r²SCAN with spin–orbit coupling", "program": "dft", "known_error": "In our tests on 11 semiconductors with no atom heavier than tellurium, r²SCAN's split-off energies were typically 5% under the measured ones (in Carrier and Wei, arXiv:cond-mat/0403409), while its gaps are usually too narrow, and its spin splittings have had only one test against measurement (Sakano et al., arXiv:1205.3005)."}, "notes": ["The bands, and so the gap, were made self-consistent with spin–orbit coupling, with no atom moved.", "The crystal has an inversion, which with time reversal keeps every level twofold, so no band's spins are split.", "Coordinates of k are in the reciprocal axes of the conventional cell.", "The remaining notes are on the crystal's structure and ground state.", "The gap in r²SCAN+rVV10 is typically 20 to 30% too narrow, by our tests.", "With spin–orbit coupling a gap in r²SCAN+rVV10 is usually too narrow, so it needn't be nearer the real one than the gap without."], "caution": "The crystal's structure or ground state is in some doubt; see the notes after the results.", "values": {"r²SCAN_gap_without_the_coupling_eV": 1.64, "r²SCAN_gap_with_the_coupling_eV": 1.43, "valence_top_at": "near k = (0.5, 0.5, 0.17)", "conduction_bottom_at": "near k = (0.1, 0.1, 0.46)", "valence_spin_splitting_meV": 0, "valence_spin_splitting_coefficient_α_eV_Å": 0, "conduction_spin_splitting_meV": 0, "conduction_spin_splitting_coefficient_α_eV_Å": 0}, "structure": {"origin_choice": 2, "cell": {"a": 8.251, "c": 13.452}, "sites": [["Al", "4c", 0.25, 0.75, 0.75], ["Al", "4d", 0.25, 0.75, 0], ["Sb", "4e", 0.25, 0.25, 0.1367], ["Te", "16k", 0.0709, 0.5815, 0.1259]], "relaxed_in": "r²SCAN+rVV10", "starting_structure": "a guess, made by putting other elements into another crystal's structure, and relaxing or resizing it with learned potentials"}, "ground_state": {"method": "r²SCAN+rVV10", "program": "dft", "energy_above_hull_meV_per_atom": 0, "magnetic_order": "none"}, "notes_on_the_results": {"notes": ["Without the coupling, neither edge is a threefold level that lies clear of the other bands, so no split-off energy is given.", "The remaining notes are on the crystal's structure and ground state.", "The ground state's band edges weren't searched for again with spin–orbit coupling, so its gap with that may be too wide."]}, "run_times": {"this_property": ["r²SCAN single point (28 atoms, 18 k-points): 23 s on 4 vCPUs (AMD EPYC).", "r²SCAN single point (28 atoms, 75 k-points): 16 s on 16 vCPUs (AMD EPYC).", "r²SCAN single point with band energies, 3 runs (28 atoms, 18 k-points): from 16 s (bands at 13 k-points) to 31 s (bands at 46 k-points) on 16 vCPUs (AMD EPYC), summing to 73 s.", "r²SCAN+SOC single point with band energies (28 atoms, 18 k-points, with a search for the band edges over many further k-points): 39 s on 16 vCPUs (AMD EPYC).", "Together these used 36 vCPU-minutes."]}}